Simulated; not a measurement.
{"formula": "Ba2Au3InSn4", "space_group": "P-4m2", "property": "phonon-limited electrical resistivity", "method": {"name": "An attempt at harmonic phonons and their coupling to the electrons by linear response in PBEsol, with spin–orbit coupling", "program": "dft", "known_error": "In our tests on 16 heavy metals it gave 0.6 to 1.3 times the measured resistivities, and typically 0.85 times."}, "notes": ["The second relaxation has no spin–orbit coupling.", "It's in PBEsol since we don't run r²SCAN's linear response with spin–orbit coupling."], "values": {"resistivity_300K_microohm_cm": null}, "structure": {"cell": {"a": 4.816, "c": 11.661}, "sites": [["Ba", "2g", 0, 0.5, 0.2515], ["Au", "1a", 0, 0, 0], ["Au", "2g", 0, 0.5, 0.6272], ["In", "1b", 0.5, 0.5, 0], ["Sn", "1c", 0.5, 0.5, 0.5], ["Sn", "1d", 0, 0, 0.5], ["Sn", "2g", 0, 0.5, 0.8614]], "relaxed_in": "r²SCAN", "starting_structure": "a calculated one from the Alexandria database"}, "ground_state": {"method": "r²SCAN", "program": "dft", "energy_above_hull_meV_per_atom": 3, "magnetic_order": "none"}, "notes_on_the_results": {"notes": ["No value is given. In PBEsol it has an imaginary harmonic phonon, of 2.9i meV at Γ. The crystal may distort, or be held by its atoms' own motion, or the functional may be wrong. A mode this small can also come from too few k-points. Over the two modes of that frequency, Sn has 50% of the atoms' mean square displacement, In 25% and Au 21%. That displacement is 100% in the plane of a and b. Of the mean square motion between Sn and its nearest neighbours (Au and In), nearly all is across the bonds. For the linear response, the crystal was first relaxed again in PBEsol, where its volume is 3.0% smaller."]}, "run_times": {"this_property": ["PBEsol single point, 2 runs (10 atoms): 12 s (32 k-points) and 51 s (384 k-points) on 4 vCPUs (Intel Xeon).", "PBEsol relaxation (10 atoms, 144 k-points, 6 steps): 38 s on 4 vCPUs (Intel Xeon).", "PBEsol+SOC DFPT electron–phonon coupling with its ground state, Boltzmann resistivity and Eliashberg equations, stopped early after an imaginary phonon (10 atoms, 243 k-points, 9-point q-mesh): 22 min on 60 vCPUs (Intel Xeon).", "Together these used 22 vCPU-hours."]}}